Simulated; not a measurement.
{"material": "amorphous SiO₂/largely crystalline HfO₂ with an oxide layer of 50% Mg and 50% Po, at 10.9×10¹⁴ cations/cm²", "family": "thinner and thicker dipole layers between amorphous silica and largely crystalline hafnia", "design": {"dopant": "Mg", "codopant": "Po", "share": 50, "cations": 12}, "added_cations_1e14_per_cm2": {"Mg": 5.44, "Po": 5.44}, "method": "Learned potentials made this structure. NEP89 quenched the two films, and PET-MAD relaxed them, and then, with every mass set to 25 u, melted the middle of the stack at 5000 K, held it at 3200 K for 4.5 ps, cooled it to 1400 K in 9 ps and then to 100 K, and relaxed it. r²SCAN at 500 eV (PAW, Γ point, dipole correction) then relaxed it for up to 12 steps, towards 0.12 eV/Å. Atoms tagged 0 stayed where the potentials put them, and those tagged 2 moved as one body. The undoped stacks' and crystalline oxides' values were calculated beforehand in the DFT code, with the same PAW files. A threshold shift is the vacuum step of a blank, which is the same stack with a layer of HfO₂, less this stack's. The blank's layer has as many cations as this one. What HSE06 adds to the blank is taken from a blank with eight. No cell was tested for whether bonds still join the silica to the hafnia.", "check_against_measurements": "At this dose the method failed its check. With La, Al and Y, mean shifts from the blank were 0.37 V off, where predicting no shift gives 0.29, though the three came out in the measured order. From the stack with no layer, which wasn't the check's zero, they were 0.20 V off. The measured values were interpolated or scaled from other doses, and the other elements and quantities are unchecked at this one. Measured with Mg alone, in other stacks: −0.2 V (Ritzenthaler et al., ICICDT 2015) and −0.5 V (Sato et al., VLSI Symposium 2008), both at unknown doses. No measured shift was compared for Po.", "limits": "There is no silicon channel, gate metal or fixed charge, and the layer was put at the interface by hand. The potentials have no explicit long-range electrostatics. PET-MAD's energies favour large dipoles more than r²SCAN's do, so it probably exaggerates differences between layers. The slab's free faces can set its gap. The melt's height is fixed by an assumed volume for each oxide, which the added thickness mostly repeats.", "note": "This is one small glass. Its step scatters from glass to glass by 0.6 to 1.2 V, depending on the layer, so only the mean of many is a prediction. A state's shares are as the DFT code divides it among the atoms, and another division would give other shares.", "zero_of_the_shifts": "The blank only adds HfO₂ to HfO₂, which should shift nothing, yet its vacuum step lies 0.41 ± 0.05 V from that of the stack with no layer, for an unknown cause. So the zero of these shifts is unsure by about that much, and those from the blank were mostly more negative than the measured ones.", "threshold_shift_of_all_cells_V": {"mean": -0.661, "standard_error": 0.072, "cells": 127, "mean_from_the_stack_with_no_layer": -0.252}, "r2SCAN": {"vacuum_step_hafnia_less_silica_eV": -1.54, "slab_gap_eV": 3.008, "highest_filled_state_shares": {"O": 0.94, "Si": 0.04, "Hf": 0.0, "Mg": 0.02, "Po": 0.0}, "lowest_empty_state_shares": {"O": 0.48, "Si": 0.01, "Hf": 0.05, "Mg": 0.01, "Po": 0.46}, "threshold_shift_V": -0.289, "largest_force_left_eV_per_angstrom": 0.235, "dopants": {"Mg": {"effective_coordination_number": 4.03, "oxygen_bond_angstrom": 1.993, "share_of_its_oxygens_on_Si": 0.48, "share_of_its_oxygens_on_Hf": 0.38}, "Po": {"effective_coordination_number": 3.73, "oxygen_bond_angstrom": 2.104, "share_of_its_oxygens_on_Si": 0.33, "share_of_its_oxygens_on_Hf": 0.38}}, "Si_O_Si_bridges": 40, "oxygens_on_one_Si": 16, "O_O_bonds": 0}, "structure_from_the_learned_potentials": {"cell_angstrom": [10.5, 10.5, 30.0], "elements": "O Si O O O O Si O O O Si O O O Si O O Si O Si O Si O O O Si O Si Si O Si Si O O O O Si O O O O O Si O O O O O Si Si Si Si O O O O O O O O Si O O Si Si Si O O Si O Si O O Hf O Hf Hf Hf Hf O Hf O Hf Hf O O Hf O Hf O Hf O Hf O O Hf O O O Hf O Hf O O O O O O O O O O Hf O O O O O O O O O O O Hf Hf Hf O Hf O O Hf O O O O Hf O Hf O Hf O O O O Mg O Mg O Po Po O O O Mg O O O Po Po Po O O O Po O Mg Mg O O O O O Mg", "tags": "010100001001101001000101011101000010001111011110110101011011111010010011112211221221121212112222111112212221122121222111122212211112121112222121111111111111111111111111111111", "positions_angstrom": [[2.121, 7.28, 5.242], [6.114, 7.907, 9.836], [10.264, 1.556, 7.977], [0.973, 0.381, 17.182], [2.691, 8.242, 7.731], [8.355, 8.876, 6.796], [4.831, 10.38, 6.126], [0.05, 10.174, 6.016], [7.457, 10.12, 13.038], [6.27, 8.581, 8.364], [0.687, 0.964, 6.753], [2.952, 9.027, 11.539], [1.456, 2.732, 9.962], [10.127, 7.461, 5.613], [3.089, 7.586, 10.793], [0.096, 8.623, 8.029], [5.405, 4.219, 6.392], [6.174, 5.125, 9.908], [1.073, 3.748, 7.582], [0.381, 2.865, 8.736], [3.674, 9.359, 5.547], [8.344, 3.546, 13.573], [3.021, 3.514, 5.719], [6.681, 8.85, 10.994], [0.8, 4.905, 5.258], [5.39, 4.061, 14.741], [9.702, 4.324, 14.182], [3.762, 1.842, 15.629], [0.868, 6.426, 5.826], [3.13, 6.382, 11.921], [1.425, 3.586, 6.006], [3.498, 0.993, 8.348], [4.831, 1.484, 5.651], [4.603, 10.494, 7.718], [5.125, 4.812, 11.083], [6.742, 6.724, 6.634], [9.913, 8.779, 6.566], [4.023, 2.496, 7.95], [3.273, 0.647, 9.896], [9.625, 3.598, 9.477], [4.285, 2.085, 17.159], [8.333, 1.606, 10.654], [6.857, 8.356, 6.878], [4.506, 7.654, 10.039], [2.891, 3.723, 11.964], [8.325, 3.874, 11.984], [7.105, 3.855, 9.689], [1.055, 6.288, 7.444], [3.94, 4.941, 12.134], [8.372, 3.162, 10.451], [1.317, 7.613, 8.334], [5.082, 8.615, 17.218], [0.813, 2.128, 5.603], [2.799, 0.837, 12.562], [2.126, 0.716, 7.496], [3.417, 0.298, 15.307], [4.97, 2.437, 14.657], [6.137, 9.443, 5.882], [5.256, 8.808, 13.427], [1.754, 7.343, 9.878], [3.546, 0.052, 11.368], [0.599, 2.368, 12.501], [7.021, 4.104, 14.405], [5.452, 5.758, 7.005], [6.088, 9.567, 12.311], [3.242, 7.932, 6.214], [4.287, 6.706, 6.398], [5.118, 0.223, 11.663], [4.372, 2.923, 6.407], [5.309, 5.519, 8.612], [1.381, 3.341, 11.475], [6.491, 9.031, 16.446], [7.745, 1.2, 17.099], [7.805, 5.943, 19.357], [2.556, 3.504, 22.737], [4.307, 4.918, 23.223], [4.35, 5.948, 19.492], [0.836, 0.601, 19.409], [4.306, 10.166, 23.236], [6.061, 6.03, 22.943], [5.911, 8.774, 20.606], [9.555, 3.501, 22.741], [0.806, 4.916, 23.223], [2.509, 8.476, 20.636], [2.997, 4.446, 18.944], [2.556, 0.778, 22.94], [9.582, 8.473, 20.611], [4.305, 8.792, 24.708], [4.575, 1.095, 18.896], [7.802, 3.543, 24.696], [2.177, 9.315, 16.916], [6.057, 4.906, 19.17], [9.557, 2.25, 24.325], [2.556, 8.752, 22.753], [4.303, 3.546, 24.694], [0.807, 10.164, 23.236], [9.652, 1.798, 19.034], [7.886, 4.75, 21.098], [4.507, 2.237, 20.638], [9.681, 3.262, 20.628], [7.831, 6.104, 17.247], [7.808, 4.916, 23.226], [0.806, 6.35, 24.754], [6.165, 10.233, 19.213], [4.307, 1.107, 24.753], [6.054, 3.506, 22.739], [6.054, 8.754, 22.753], [0.819, 4.542, 20.962], [7.813, 9.936, 21.139], [0.807, 1.106, 24.755], [0.809, 3.545, 24.694], [9.463, 7.087, 19.001], [2.557, 7.497, 24.332], [4.322, 4.698, 21.127], [7.812, 6.35, 24.757], [9.556, 0.773, 22.945], [6.058, 0.779, 22.943], [1.56, 5.093, 16.681], [2.449, 2.826, 15.512], [9.45, 9.823, 19.092], [0.831, 2.072, 20.897], [9.558, 6.028, 22.939], [9.555, 8.75, 22.752], [4.306, 6.352, 24.752], [6.174, 3.402, 20.65], [7.805, 10.164, 23.238], [6.057, 2.254, 24.324], [9.462, 7.185, 15.042], [2.576, 3.216, 20.602], [10.405, 10.244, 12.777], [7.58, 7.495, 20.606], [2.557, 2.255, 24.322], [4.213, 9.922, 21.03], [2.555, 6.031, 22.938], [2.586, 1.646, 19.203], [9.638, 2.882, 16.48], [7.906, 0.729, 19.534], [7.807, 1.105, 24.758], [9.558, 7.497, 24.332], [0.807, 8.792, 24.708], [6.058, 7.499, 24.334], [0.75, 9.901, 21.122], [7.802, 8.79, 24.71], [0.827, 7.397, 20.694], [3.906, 8.093, 16.189], [3.293, 4.068, 16.972], [0.725, 7.764, 17.182], [9.695, 0.928, 16.837], [6.953, 6.534, 10.115], [1.246, 0.772, 13.848], [7.123, 0.248, 15.121], [7.885, 2.169, 20.964], [4.566, 4.897, 13.612], [8.401, 1.948, 13.895], [3.644, 8.943, 14.395], [5.48, 7.652, 18.529], [4.332, 7.382, 20.882], [9.015, 10.046, 15.409], [1.04, 6.084, 18.439], [8.894, 7.822, 16.824], [0.492, 5.829, 13.285], [8.905, 4.217, 18.856], [2.795, 7.096, 18.808], [0.585, 4.787, 11.525], [7.8, 3.39, 17.201], [6.44, 2.287, 18.911], [10.071, 8.72, 13.948], [0.641, 3.722, 15.678], [1.561, 9.153, 14.725], [2.004, 9.471, 18.989], [5.022, 4.588, 16.193], [10.117, 7.343, 12.49], [4.148, 9.881, 17.764], [8.868, 0.811, 12.245]]}, "structure_after_r2SCAN": {"cell_angstrom": [10.5, 10.5, 30.0], "elements": "O Si O O O O Si O O O Si O O O Si O O Si O Si O Si O O O Si O Si Si O Si Si O O O O Si O O O O O Si O O O O O Si Si Si Si O O O O O O O O Si O O Si Si Si O O Si O Si O O Hf O Hf Hf Hf Hf O Hf O Hf Hf O O Hf O Hf O Hf O Hf O O Hf O O O Hf O Hf O O O O O O O O O O Hf O O O O O O O O O O O Hf Hf Hf O Hf O O Hf O O O O Hf O Hf O Hf O O O O Mg O Mg O Po Po O O O Mg O O O Po Po Po O O O Po O Mg Mg O O O O O Mg", "tags": "010100001001101001000101011101000010001111011110110101011011111010010011112211221221121212112222111112212221122121222111122212211112121112222121111111111111111111111111111111", "positions_angstrom": [[2.121, 7.28, 5.242], [6.144, 8.008, 9.867], [10.264, 1.556, 7.977], [0.986, 0.875, 17.031], [2.691, 8.242, 7.731], [8.355, 8.876, 6.796], [4.831, 10.38, 6.126], [0.05, 10.174, 6.016], [7.303, 10.276, 13.17], [6.27, 8.581, 8.364], [0.687, 0.964, 6.753], [2.878, 9.117, 11.516], [1.459, 2.706, 9.954], [10.127, 7.461, 5.613], [3.099, 7.688, 10.776], [0.096, 8.623, 8.029], [5.405, 4.219, 6.392], [6.231, 5.227, 9.882], [1.073, 3.748, 7.582], [0.381, 2.865, 8.736], [3.674, 9.359, 5.547], [8.413, 3.773, 13.474], [3.021, 3.514, 5.719], [6.695, 8.967, 11.031], [0.8, 4.905, 5.258], [5.446, 4.261, 14.696], [9.731, 4.665, 14.006], [3.732, 2.146, 15.616], [0.868, 6.426, 5.826], [3.14, 6.479, 11.906], [1.425, 3.586, 6.006], [3.498, 0.993, 8.348], [4.831, 1.484, 5.651], [4.603, 10.494, 7.718], [5.262, 4.964, 11.134], [6.742, 6.724, 6.634], [9.913, 8.779, 6.566], [4.023, 2.496, 7.95], [3.27, 0.701, 9.9], [9.647, 3.634, 9.455], [4.196, 2.41, 17.147], [8.258, 1.714, 10.659], [6.857, 8.356, 6.878], [4.538, 7.748, 10.075], [3.0, 3.848, 11.816], [8.347, 4.057, 11.886], [7.137, 3.954, 9.615], [1.055, 6.288, 7.444], [4.007, 5.074, 12.09], [8.372, 3.254, 10.403], [1.317, 7.613, 8.334], [5.071, 9.011, 17.137], [0.813, 2.128, 5.603], [2.741, 0.931, 12.561], [2.126, 0.716, 7.496], [3.362, 0.601, 15.312], [5.007, 2.649, 14.662], [6.137, 9.443, 5.882], [5.132, 8.742, 13.321], [1.778, 7.376, 9.874], [3.498, 0.134, 11.382], [0.722, 2.71, 12.577], [7.087, 4.31, 14.356], [5.452, 5.758, 7.005], [6.03, 9.624, 12.365], [3.242, 7.932, 6.214], [4.287, 6.706, 6.398], [5.061, 0.289, 11.723], [4.372, 2.923, 6.407], [5.309, 5.519, 8.612], [1.476, 3.473, 11.381], [6.43, 9.444, 16.313], [7.748, 1.692, 17.062], [7.791, 6.464, 19.266], [2.562, 4.105, 22.604], [4.313, 5.519, 23.09], [4.372, 6.465, 19.376], [0.834, 1.13, 19.306], [4.312, 10.767, 23.103], [6.067, 6.631, 22.809], [5.953, 9.296, 20.511], [9.561, 4.102, 22.608], [0.812, 5.517, 23.09], [2.491, 8.987, 20.527], [3.007, 4.959, 18.839], [2.562, 1.379, 22.807], [9.573, 9.01, 20.472], [4.311, 9.393, 24.575], [4.556, 1.476, 18.968], [7.808, 4.144, 24.562], [2.199, 9.79, 16.849], [6.068, 5.366, 19.019], [9.563, 2.851, 24.191], [2.562, 9.353, 22.62], [4.309, 4.147, 24.56], [0.813, 10.765, 23.103], [9.679, 2.311, 18.89], [7.872, 5.317, 20.96], [4.435, 2.772, 20.636], [9.679, 3.778, 20.519], [8.032, 6.322, 17.057], [7.814, 5.517, 23.093], [0.812, 6.951, 24.62], [6.217, 10.622, 19.04], [4.313, 1.708, 24.62], [6.059, 4.107, 22.606], [6.06, 9.355, 22.62], [0.82, 5.1, 20.755], [7.823, 10.506, 20.996], [0.813, 1.707, 24.621], [0.815, 4.146, 24.56], [9.464, 7.544, 18.899], [2.563, 8.098, 24.199], [4.344, 5.268, 21.002], [7.818, 6.951, 24.623], [9.562, 1.374, 22.812], [6.064, 1.38, 22.809], [1.594, 5.499, 16.64], [2.479, 3.185, 15.402], [9.446, 10.316, 18.932], [0.813, 2.601, 20.817], [9.564, 6.629, 22.805], [9.56, 9.351, 22.618], [4.312, 6.952, 24.619], [6.141, 3.894, 20.53], [7.811, 10.765, 23.105], [6.063, 2.855, 24.19], [9.582, 7.51, 14.894], [2.564, 3.731, 20.506], [10.345, 10.52, 12.71], [7.586, 8.031, 20.496], [2.563, 2.856, 24.189], [4.233, 10.526, 20.804], [2.561, 6.632, 22.804], [2.563, 2.161, 19.137], [9.64, 3.45, 16.337], [7.873, 1.28, 19.343], [7.813, 1.706, 24.625], [9.564, 8.098, 24.199], [0.813, 9.393, 24.575], [6.064, 8.1, 24.2], [0.754, 10.444, 20.992], [7.808, 9.391, 24.576], [0.818, 7.932, 20.598], [3.874, 8.458, 16.152], [3.348, 4.415, 16.925], [0.703, 8.216, 17.075], [9.688, 1.483, 16.83], [6.998, 6.637, 10.091], [1.173, 1.017, 13.811], [7.179, 0.655, 15.246], [7.896, 2.724, 20.806], [4.556, 5.047, 13.596], [8.501, 2.19, 13.831], [3.595, 9.174, 14.324], [5.574, 8.004, 18.371], [4.353, 7.95, 20.737], [9.044, 10.406, 15.508], [1.066, 6.495, 18.395], [9.07, 8.232, 16.628], [0.604, 5.947, 12.989], [8.951, 4.739, 18.772], [2.768, 7.579, 18.742], [0.695, 4.933, 11.274], [7.902, 4.164, 17.038], [6.27, 2.658, 18.914], [10.302, 8.848, 13.685], [0.732, 4.148, 15.567], [1.564, 9.443, 14.603], [1.964, 9.97, 18.874], [5.15, 4.843, 16.144], [10.303, 7.501, 12.242], [4.146, 10.243, 17.743], [8.664, 0.876, 12.257]]}, "run_times": ["melt and quench of 2 cells with the learned potential PET-MAD, 64 runs (174 atoms): 2,159 to 5,844 s each on 4 vCPUs (AMD EPYC, Intel Xeon).", "r²SCAN relaxation, 128 runs (174 atoms): 508 to 2,954 s each on 16 vCPUs (AMD EPYC, Intel Xeon).", "HSE06 single point, 4 runs (174 atoms): 959 to 1,443 s each on 16 vCPUs (AMD EPYC)."]}